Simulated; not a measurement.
{"formula": "Sc4SnS2", "space_group": "Cmcm", "property": "orbital make-up of the electronic states", "method": {"name": "r²SCAN, with Löwdin's projections of the states", "program": "our DFT code", "known_error": "In our tests on 61 crystals, our DFT code and VASP agreed within 0.05 eV on a centre and 1 point on a share nine times in ten, but another choice of orbitals often changes a share by 10 to 60% of itself, and typically moves a centre by 0.1 eV, or by 0.3 for an early metal's d and 0.7 for a metal's p."}, "notes": ["Our DFT code projects the states on free atoms' orbitals, made orthogonal by Löwdin's method, and our own script averages over energy, so counts and shares are approximate.", "A shell's centre is the mean energy of the middle 80% of its filled states, over all its element's atoms, and its marks are the means around their 10% and 90% points. Its count includes its share of the bonds, so a formally empty shell has one too.", "Energies are from the Fermi level, and states are counted down to −17 eV. A shell may have gaps between its marks, so its centre is a mean and needn't be a level. Weight in a distant band can pull a mark far out, and the centre too.", "Densities of states are of both spins, and are converged to about 5%, except beside narrow peaks and in dips. Those at the Fermi level are averaged over about 0.1 eV, so beside a steep edge they take in its tail.", "The rest of the states lies in shells that aren't named, such as most elements' outer s, or in no orbital, as between the atoms. Most metals' empty p shells aren't projected on, so their neighbours' counts and shares take in part of that weight.", "The d shell of Sc is wide enough to take in part of the neighbours' states, so its weight in the filled states and at the Fermi level can be too high.", "These states are calculated without spin–orbit coupling, which would split Sn 5p."], "values": {"filled_shells": {"Sc 3d": {"electrons_per_atom": 2.0, "centre_eV": -2.3, "lower_mark_eV": -7.4, "upper_mark_eV": -0.2}, "Sn 5s": {"electrons_per_atom": 1.5, "centre_eV": -7.76, "lower_mark_eV": -8.6, "upper_mark_eV": -5.7}, "Sn 5p": {"electrons_per_atom": 3.3, "centre_eV": -2.36, "lower_mark_eV": -4.2, "upper_mark_eV": -1.5}, "S 3p": {"electrons_per_atom": 4.7, "centre_eV": -5.51, "lower_mark_eV": -6.5, "upper_mark_eV": -4.6}}, "states_at_the_fermi_level_per_eV_per_atom": 0.61, "mean_states_per_eV_per_atom_in_ranges_from_the_fermi_level": {"−1.5 to 0 eV": 0.47, "−0.3 to 0 eV": 0.68, "0 to 0.3 eV": 0.58, "0 to 1.5 eV": 0.73}, "shares_at_the_fermi_level_percent": {"Sc 3d": 83, "Sn 5p": 6, "S 3p": 2, "the rest": 9}, "states_at_the_fermi_level_per_eV_per_atom_of_its_element": {"Sc 3d": 0.89, "Sn 5s": 0.01, "Sn 5p": 0.25, "S 3p": 0.044}}, "structure": {"cell": {"a": 3.704, "b": 12.415, "c": 12.493}, "sites": [["Sc", "4a", 0, 0, 0], ["Sc", "4c", 0, 0.4224, 0.25], ["Sc", "8f", 0, 0.2633, 0.6174], ["Sn", "4c", 0, 0.1034, 0.25], ["S", "8f", 0, 0.3659, 0.0565]], "relaxed_in": "r²SCAN", "starting_structure": "a calculated one from the Alexandria database"}, "ground_state": {"method": "r²SCAN", "program": "our DFT code", "energy_above_hull_meV_per_atom": 19, "magnetic_order": "none"}, "notes_on_the_results": {"notes": ["Within 1.5 eV of the Fermi level the density of states, per eV and atom and averaged over about 0.1 eV, is highest (1.02) at +1.20 eV. Within 1.5 eV of the Fermi level it is lowest (0.066) at the lower end of that range."]}, "run_times": {"this_property": ["Our DFT code, r²SCAN single point with density of states (14 atoms, 300 k-points, 2,166-point k-mesh for the density of states): 67 s on 16 vCPUs (AMD EPYC)."]}}